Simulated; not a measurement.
{"formula": "CoZnGe", "space_group": "P4_2/mmc", "property": "electric field gradients and quadrupole couplings", "method": {"name": "r²SCAN", "program": "dft", "known_error": "In our tests on 74 crystals, none a known magnet or with a U, 83 quadrupole couplings lay typically 10% from the measured ones, but small ones can be far off, and in four salts with nearly degenerate d orbitals Fe's Mössbauer splittings were mostly 1.6 to 3 times too large."}, "notes": ["The gradients are for atoms at rest. Vzz is the tensor's principal value of largest size. A coupling is the size of eQVzz/h, for the isotope's tabulated quadrupole moment Q (Stone, IAEA, INDC(NDS)-0833, 2021).", "The gradients are those of the magnetic state, whose order, uneven filling of the orbitals or slight distortion can give a site a gradient or an asymmetry that the structure's symmetry forbids. Where it makes a site's atoms differ, the largest is given. An NQR line leaves out the hyperfine field of that order, which would split it.", "The remaining notes are on the crystal's structure and ground state.", "r²SCAN puts the magnetic metals Cr, Fe and Co too low in energy beside many of their compounds, so one that has been made can seem unstable, most of all where that element is among its competing phases."], "caution": "Some of these results are doubtful; see the notes after them.", "structure": {"cell": {"a": 4.046, "c": 5.254}, "sites": [["Co", "2e", 0, 0, 0.25], ["Zn", "2c", 0, 0.5, 0], ["Ge", "2d", 0, 0.5, 0.5]], "relaxed_in": "r²SCAN", "starting_structure": "a calculated one from the Alexandria database"}, "values": {"sites": {"Co": {"Vzz_1e21_V_per_m2": -0.99, "asymmetry": 0.0, "Vzz_axis": "along c (towards a neighbouring Co)", "isotope": "59Co", "quadrupole_coupling_size_MHz": 10.0, "highest_NQR_line_MHz": 2.14}, "Zn": {"Vzz_1e21_V_per_m2": 10.0, "asymmetry": 0.74, "isotope": "67Zn", "quadrupole_coupling_size_MHz": 29.5, "highest_NQR_line_MHz": 8.16}, "Ge": {"Vzz_1e21_V_per_m2": 18.0, "asymmetry": 0.49, "isotope": "73Ge", "quadrupole_coupling_size_MHz": 85.5, "highest_NQR_line_MHz": 14.0}}}, "ground_state": {"method": "r²SCAN", "program": "dft", "energy_above_hull_meV_per_atom": 73, "magnetic_order": "ferromagnetic", "kind_of_order_is_decided_in_this_method": false}, "notes_on_the_results": {"notes": ["By Löwdin's projections, Co's d orbitals hold 8.13 electrons, and dxy + dx²−y² − (dxz + dyz)/2 − dz² is +0.05, with z along the axis of Vzz. These counts move charge from anions to cations, so they compare only between sites with like neighbours, and to about 0.03 electron. A positive imbalance makes Vzz more positive, but uneven p orbitals, which aren't counted, often outweigh it.", "At Zn and Ge, a coarser mesh of k-points may change the gradient by up to a quarter, or by 0.04 × 10²¹ V/m² where it is small.", "The remaining notes are on the crystal's structure and ground state.", "Another structure of this formula, one built by analogy with a form of MgCoGe, in space group P4/nmm, lies 36 meV per atom below the crystal.", "The magnetic order is undecided, since the lowest states are too close to rank with confidence. DFT often gives a metal weak moments that the real one lacks, so this one's may not be real."]}, "run_times": {"this_property": ["r²SCAN single point with electric field gradients, 2 runs (6 atoms, spin-polarised): 32 s (2,048 k-points) and 68 s (4,312 k-points) on 16 vCPUs (Intel Xeon).", "r²SCAN single point (6 atoms, 1,152 k-points, spin-polarised): 88 s on 4 vCPUs (Intel Xeon).", "Together these used 33 vCPU-minutes."]}}